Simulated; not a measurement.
{"formula": "La2Ti2O5Se2", "space_group": "C2/m", "property": "spin–orbit splittings at the band edges", "method": {"name": "r²SCAN with spin–orbit coupling", "program": "dft", "known_error": "In our tests on 11 semiconductors with no atom heavier than tellurium, r²SCAN's split-off energies were typically 5% under the measured ones (in Carrier and Wei, arXiv:cond-mat/0403409), while its gaps are usually too narrow, and its spin splittings have had only one test against measurement (Sakano et al., arXiv:1205.3005)."}, "notes": ["The bands, and so the gap, were made self-consistent with spin–orbit coupling, with no atom moved.", "The crystal has an inversion, which with time reversal keeps every level twofold, so no band's spins are split."], "values": {"r²SCAN_gap_without_the_coupling_eV": 0.95, "r²SCAN_gap_with_the_coupling_eV": 0.81, "valence_top_at": "Γ", "conduction_bottom_at": "Γ", "valence_spin_splitting_meV": 0, "valence_spin_splitting_coefficient_α_eV_Å": 0, "conduction_spin_splitting_meV": 0, "conduction_spin_splitting_coefficient_α_eV_Å": 0}, "structure": {"cell": {"a": 5.594, "b": 5.588, "c": 12.422, "beta": 102.67}, "sites": [["La", "4i", 0.3429, 0, 0.6853], ["Ti", "4i", 0.0549, 0, 0.1478], ["O", "2a", 0, 0, 0], ["O", "8j", 0.1499, 0.246, 0.8184], ["Se", "4i", 0.2013, 0, 0.4019]], "relaxed_in": "r²SCAN", "starting_structure": "a calculated one from the Alexandria database"}, "ground_state": {"method": "r²SCAN", "program": "dft", "energy_above_hull_meV_per_atom": 42, "magnetic_order": "none"}, "notes_on_the_results": {"notes": ["Without the coupling, neither edge is a threefold level that lies clear of the other bands, so no split-off energy is given.", "The remaining notes are on the crystal's structure and ground state.", "At its size, the gap in r²SCAN is typically 20 to 40% too narrow, by our tests, and can be under half the real one."]}, "run_times": {"this_property": ["r²SCAN+SOC single point with band energies (11 atoms, 98 k-points, with a search for the band edges over many further k-points): 20 s on 16 vCPUs (AMD EPYC)."]}}